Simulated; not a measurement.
{"formula": "LaCuO2", "space_group": "P6_3/mmc", "property": "infrared spectrum", "method": {"name": "r²SCAN, from the harmonic vibrations at Γ and the Born charges", "program": "dft", "known_error": "In our tests of r²SCAN on 200 measured infrared and Raman lines of 41 crystals, half of the frequencies were within 1.6% and nine in ten within 7%, soft ones worst, but no intensity was compared with a measurement."}, "notes": ["By symmetry, the optical modes are A1g + E1g + 2E2g, seen in Raman spectra alone; 2A2u + 2E1u, seen in infrared spectra alone; and 2B1g + 2B2u + 2E2u, seen in neither.", "Only a few kinds of bond are examined in naming a mode's motion, so it may also stretch others.", "The lines are at their harmonic, transverse frequencies. Stability away from Γ wasn't calculated. Intensities are areas, averaged over directions and for a mole of the formula as it's written. A relative one has the largest as 100, and is null where symmetry forbids the line. Brackets give the direction of the field that is absorbed. Only the main shares of the kinetic energy are given.", "The remaining notes are on the crystal's structure and ground state.", "r²SCAN binds monovalent Cu in oxides too weakly against divalent Cu and the metal, by about 0.1 eV for each Cu atom in our test against measurement. So it makes Cu₂O unstable against CuO and Cu, though the real one is stable.", "r²SCAN puts Cu's and Ag's filled d levels too high, so such a compound's gap is typically 0.8 to 1.5 eV too narrow, and can close."], "structure": {"cell": {"a": 3.851, "c": 11.267}, "sites": [["La", "2a", 0, 0, 0], ["Cu", "2c", "1/3", "2/3", 0.25], ["O", "4f", "1/3", "2/3", 0.0907]], "relaxed_in": "r²SCAN", "starting_structure": "a calculated one from the Open Quantum Materials Database"}, "values": {"infrared_active_lines": 4, "strongest_line_cm-1": 282, "its_intensity_km_per_mol": 1242, "total_intensity_km_per_mol": 2174, "highest_polar_longitudinal_frequency_cm-1": 700, "lines": [{"frequency_cm-1": 30, "symmetry": "E2u", "relative_intensity": null, "raman_active": false, "kinetic_energy": "La 82%, O 18%"}, {"frequency_cm-1": 108, "symmetry": "E2g", "relative_intensity": null, "raman_active": true, "kinetic_energy": "Cu 98%", "motion": "shifts CuO₂ groups"}, {"frequency_cm-1": 116, "symmetry": "E1u (⊥ c)", "relative_intensity": 12, "raman_active": false, "kinetic_energy": "Cu 67%, La 32%"}, {"frequency_cm-1": 145, "symmetry": "B2u", "relative_intensity": null, "raman_active": false, "kinetic_energy": "La 98%"}, {"frequency_cm-1": 195, "symmetry": "A2u (∥ c)", "relative_intensity": 13, "raman_active": false, "kinetic_energy": "Cu 42%, La 41%, O 17%", "motion": "shifts CuO₂ groups"}, {"frequency_cm-1": 195, "symmetry": "B1g", "relative_intensity": null, "raman_active": false, "kinetic_energy": "Cu 79%, O 21%", "motion": "shifts CuO₂ groups"}, {"frequency_cm-1": 238, "symmetry": "E2u", "relative_intensity": null, "raman_active": false, "kinetic_energy": "O 82%, La 18%", "motion": "turns CuO₂ groups"}, {"frequency_cm-1": 282, "symmetry": "E1u (⊥ c)", "relative_intensity": 100, "raman_active": false, "kinetic_energy": "O 86%", "motion": "bends CuO₂ groups"}, {"frequency_cm-1": 301, "symmetry": "E1g", "relative_intensity": null, "raman_active": true, "kinetic_energy": "O 100%", "motion": "turns CuO₂ groups"}, {"frequency_cm-1": 333, "symmetry": "E2g", "relative_intensity": null, "raman_active": true, "kinetic_energy": "O 98%", "motion": "bends CuO₂ groups"}, {"frequency_cm-1": 617, "symmetry": "A2u (∥ c)", "relative_intensity": 50, "raman_active": false, "kinetic_energy": "O 69%, Cu 30%", "motion": "stretches Cu–O antisymmetrically"}, {"frequency_cm-1": 643, "symmetry": "B2u", "relative_intensity": null, "raman_active": false, "kinetic_energy": "O 98%", "motion": "stretches Cu–O symmetrically"}, {"frequency_cm-1": 651, "symmetry": "A1g", "relative_intensity": null, "raman_active": true, "kinetic_energy": "O 100%", "motion": "stretches Cu–O symmetrically"}, {"frequency_cm-1": 709, "symmetry": "B1g", "relative_intensity": null, "raman_active": false, "kinetic_energy": "O 79%, Cu 21%", "motion": "stretches Cu–O antisymmetrically"}]}, "ground_state": {"method": "r²SCAN", "program": "dft", "energy_above_hull_meV_per_atom": 19, "magnetic_order": "none"}, "notes_on_the_results": {"notes": ["The Born charges, as means over directions and each element's atoms, are 4.16 for La, 0.23 for Cu and −2.20 for O. A line's dipole needn't follow from the mean Born charges, since their principal values run from −0.34 to 1.37 for Cu."]}, "run_times": {"this_property": ["r²SCAN DFPT Γ-point phonons, permittivity and Born charges with their ground state (8 atoms, 147 k-points, further k-points of its own for the field's response): 25 s on 16 vCPUs (AMD EPYC)."]}}